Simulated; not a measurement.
{"formula": "Sb(SO4)(OH)·H2O", "space_group": "P2_1/c", "property": "Mössbauer parameters", "of": {"nucleus": "121Sb"}, "method": {"name": "r²SCAN+rVV10", "program": "dft", "known_error": "In our tests its isomer shifts missed 16 measured ones by 0.5 mm/s on average, and its quadrupole couplings missed 83 measured ones of various elements, three of them Sb's, by 10% in the median."}, "notes": ["The parameters are for atoms at rest. Velocities are for the γ ray of 37.13 keV. The coupling is eQVzz, for the ground level's tabulated quadrupole moment Q of −543 mb (Stone, IAEA, INDC(NDS)-0833, 2021).", "The isomer shift is against InSb, from the density at the nucleus by a straight line that is fitted to the measured shifts of 16 sites. In our tests that line put InSb itself at +0.47 mm/s, and not at zero. How well it ranks similar crystals hasn't been tested.", "Spin–orbit coupling is left out, which can move the gradients at and beside Sb. In our tests it moved some heavy elements' by next to nothing, and Bi's in Bi₂Se₃ by over half.", "The remaining notes are on the crystal's structure and ground state.", "In a crystal of molecules, the gap in r²SCAN+rVV10 was typically 35 to 45% narrower than by G₀W₀ in our tests."], "structure": {"cell": {"a": 6.023, "b": 13.076, "c": 6.737, "beta": 118.91}, "sites": [["Sb", "4e", 0.0571, 0.1146, 0.4001], ["H", "4e", 0.2188, 0.5763, 0.8681], ["H", "4e", 0.2493, 0.1364, 0.0685], ["H", "4e", 0.3066, 0.025, 0.172], ["S", "4e", 0.406, 0.6605, 0.5766], ["O", "4e", 0.1115, 0.5405, 0.9188], ["O", "4e", 0.1985, 0.085, 0.1453], ["O", "4e", 0.2219, 0.7427, 0.5207], ["O", "4e", 0.2991, 0.5853, 0.376], ["O", "4e", 0.3465, 0.1949, 0.8885], ["O", "4e", 0.4405, 0.5997, 0.7763]], "relaxed_in": "r²SCAN+rVV10", "starting_structure": "a calculated one from the Materials Project"}, "values": {"sites": {"Sb": {"isomer_shift_mm_per_s": -8.0, "quadrupole_coupling_mm_per_s": 13.27, "Vzz_1e21_V_per_m2": -30.3, "asymmetry": 0.1, "Vzz_axis": "at 33° to its shortest bond (to O)"}}}, "ground_state": {"method": "r²SCAN+rVV10", "program": "dft", "energy_above_hull_meV_per_atom": 0, "magnetic_order": "none"}, "notes_on_the_results": {"notes": ["By Löwdin's projections, Sb's valence shell holds 1.81 s and 1.61 p electrons, of which the p orbital along the axis of Vzz holds 0.68 electrons, and the two across it 0.47 each on average. These counts move charge from anions to cations, so they compare only between sites with like neighbours, and to about 0.03 electron. In our tests such counts followed large changes of a gradient, but not always those of about 10%. In a few test crystals an s electron was worth about −19 mm/s of shift, and a p electron +1."]}, "run_times": {"this_property": ["r²SCAN+rVV10 single point with electric field gradients (44 atoms, 108 k-points): 33 s on 16 vCPUs (Intel Xeon).", "r²SCAN+rVV10 single point (44 atoms, 108 k-points): 41 s on 16 vCPUs (Intel Xeon).", "Together these used 20 vCPU-minutes."]}}